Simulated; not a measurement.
{"formula": "Gd2Ge2O7", "space_group": "P1", "property": "spontaneous polarisation and its reversal", "method": {"name": "r²SCAN, by the Berry phase along a path from a relaxed non-polar structure, at 0 K", "program": "The DFT code, with our own scripts for that structure, the path, the branch and the barrier", "known_error": "No measurement tests this route's polarisation, but those of 22 ferroelectric phases were typically 28% from the measured ones in our tests."}, "notes": ["The polarisation by this route is the change from the reference, a non-polar structure halfway to the reversed crystal, on the one branch that the Berry phase follows over 11 points of a path from there to the crystal, which are interpolated and not relaxed. It is the charge that this route carries, and one that moves other atoms, or turns whole molecules, can give another size or the opposite sign.", "The components add as vectors along the cell's oblique axes, and so aren't projections.", "The reference was relaxed with its symmetry held, and is given with its own axes, origin and order of sites.", "The ideal field comes from the path's steepest slope of the energy against the polarisation, with the whole crystal turning over at once. Real crystals switch at far lower fields, by moving the walls between domains, if they don't break down first.", "The search can miss a real ferroelectric, as in our tests it did NaNO₂, which reverses by turning its groups.", "The remaining notes are on the crystal's structure and ground state.", "A real form can lie above another if it is made at high pressure or temperature. DFT can also misrank two forms, as r²SCAN puts rutile above anatase, and hcp Co above bcc.", "The gap in r²SCAN is typically 20 to 30% too narrow, by our tests.", "r²SCAN can choose the wrong magnetic order, or give one to a crystal that really has none."], "caution": "Some of these results are doubtful; see the notes after them.", "structure": {"cell": {"a": 6.802, "b": 6.856, "c": 18.478, "alpha": 88.43, "beta": 86.07, "gamma": 88.3}, "sites": [["Gd", "1a", 0, 0, 0], ["Gd", "1a", 0.0279, 0.3352, 0.3215], ["Gd", "1a", 0.1234, 0.2576, 0.82], ["Gd", "1a", 0.3012, 0.7467, 0.5108], ["Gd", "1a", 0.4003, 0.3526, 0.6492], ["Gd", "1a", 0.4252, 0.4374, 0.1737], ["Gd", "1a", 0.5026, 0.0146, 0.3043], ["Gd", "1a", 0.7007, 0.5254, 0.0014], ["Gd", "1a", 0.8077, 0.4798, 0.498], ["Gd", "1a", 0.8227, 0.7858, 0.8211], ["Gd", "1a", 0.9035, 0.0914, 0.6496], ["Gd", "1a", 0.9176, 0.6962, 0.1696], ["Ge", "1a", 0.0222, 0.8426, 0.3565], ["Ge", "1a", 0.2058, 0.4997, 0.9945], ["Ge", "1a", 0.2726, 0.7465, 0.8515], ["Ge", "1a", 0.2874, 0.2404, 0.4919], ["Ge", "1a", 0.3976, 0.8857, 0.699], ["Ge", "1a", 0.4238, 0.899, 0.121], ["Ge", "1a", 0.5408, 0.5456, 0.3321], ["Ge", "1a", 0.5506, 0.0376, 0.9693], ["Ge", "1a", 0.6179, 0.2854, 0.8274], ["Ge", "1a", 0.7014, 0.984, 0.4698], ["Ge", "1a", 0.8944, 0.2271, 0.1683], ["Ge", "1a", 0.93, 0.555, 0.6562], ["O", "1a", 0.0062, 0.6707, 0.2906], ["O", "1a", 0.0142, 0.6579, 0.0283], ["O", "1a", 0.0472, 0.5868, 0.5706], ["O", "1a", 0.0267, 0.7622, 0.446], ["O", "1a", 0.0654, 0.3698, 0.6999], ["O", "1a", 0.0866, 0.313, 0.9545], ["O", "1a", 0.1021, 0.595, 0.8197], ["O", "1a", 0.1061, 0.338, 0.4399], ["O", "1a", 0.0875, 0.3796, 0.1907], ["O", "1a", 0.1087, 0.9389, 0.88], ["O", "1a", 0.1699, 0.0299, 0.322], ["O", "1a", 0.1815, 0.017, 0.7271], ["O", "1a", 0.21, 0.1032, 0.5705], ["O", "1a", 0.2567, 0.7288, 0.1549], ["O", "1a", 0.3475, 0.9836, 0.0307], ["O", "1a", 0.3652, 0.6336, 0.9298], ["O", "1a", 0.3614, 0.6921, 0.6446], ["O", "1a", 0.3923, 0.3588, 0.3009], ["O", "1a", 0.4111, 0.7256, 0.381], ["O", "1a", 0.3907, 0.4289, 0.05], ["O", "1a", 0.4333, 0.3574, 0.7719], ["O", "1a", 0.4356, 0.4258, 0.5216], ["O", "1a", 0.4571, 0.1515, 0.8916], ["O", "1a", 0.4753, 0.8028, 0.7902], ["O", "1a", 0.454, 0.0886, 0.1786], ["O", "1a", 0.4528, 0.0725, 0.4443], ["O", "1a", 0.5666, 0.0553, 0.6652], ["O", "1a", 0.6101, 0.6726, 0.2482], ["O", "1a", 0.6373, 0.7679, 0.5137], ["O", "1a", 0.6419, 0.7704, 0.0934], ["O", "1a", 0.7201, 0.1893, 1.0016], ["O", "1a", 0.7315, 0.4396, 0.3803], ["O", "1a", 0.7143, 0.8452, 0.9411], ["O", "1a", 0.7347, 0.4093, 0.6327], ["O", "1a", 0.7359, 0.4723, 0.8676], ["O", "1a", 0.7564, 0.4102, 0.1238], ["O", "1a", 0.7874, 0.1762, 0.2544], ["O", "1a", 0.7849, 0.9775, 0.3761], ["O", "1a", 0.8032, 0.1419, 0.526], ["O", "1a", 0.8082, 0.1264, 0.7936], ["O", "1a", 0.8567, 0.769, 0.6984], ["O", "1a", 0.971, 0.0194, 0.1221]], "relaxed_in": "r²SCAN", "starting_structure": "a measured one from the Crystallography Open Database"}, "values": {"spontaneous_polarisation_μC_per_cm2": null, "switching_barrier_upper_bound_meV_per_atom": 52.4, "polar_well_depth_upper_bound_meV_per_atom": 5.5, "ideal_switching_field_upper_bound_MV_per_cm": 294, "polarisation_by_this_route_μC_per_cm2": 6.7, "its_components_along_the_axes_μC_per_cm2": {"a": -5.9, "b": 3.3, "c": -0.6}, "quanta_between_branches_μC_per_cm2": {"a": 12.7, "b": 12.8, "c": 34.5}, "shifts_along_the_polarisation_Å": {"Gd1": 0.69, "Gd2": 0.0, "Gd3": -0.64, "Gd4": 0.26, "Gd5": -0.05, "Gd6": 0.18, "Gd7": 0.03, "Gd8": 0.67, "Gd9": -0.1, "Gd10": -0.81, "Gd11": -0.25, "Gd12": 0.2, "Ge1": -0.16, "Ge2": 0.13, "Ge3": -0.85, "Ge4": -0.27, "Ge5": -0.83, "Ge6": 0.33, "Ge7": 0.02, "Ge8": 0.76, "Ge9": -0.1, "Ge10": 1.53, "Ge11": 0.25, "Ge12": -0.04, "O1": -0.17, "O2": 0.26, "O3": -0.55, "O4": 0.29, "O5": 0.03, "O6": 0.03, "O7": -0.75, "O8": -0.26, "O9": 0.1, "O10": -0.27, "O11": 0.01, "O12": -0.4, "O13": -0.24, "O14": 0.32, "O15": 0.31, "O16": -0.44, "O17": -0.17, "O18": -0.18, "O19": 0.18, "O20": 0.17, "O21": -0.21, "O22": -0.33, "O23": 0.39, "O24": -0.54, "O25": 0.32, "O26": -0.24, "O27": -0.72, "O28": 0.35, "O29": 0.6, "O30": 0.14, "O31": 0.67, "O32": -0.05, "O33": 0.22, "O34": 0.34, "O35": 0.06, "O36": 0.24, "O37": 0.37, "O38": 0.18, "O39": 0.31, "O40": -0.33, "O41": -0.36, "O42": 0.31}, "reference_band_gap_eV": 4.42, "reference_energy_above_the_crystal_meV_per_atom": 5.5, "reference_structure": {"space_group": "P-1", "cell": {"a": 6.886, "b": 6.893, "c": 18.194, "alpha": 85.41, "beta": 83.64, "gamma": 87.5}, "sites": [["Gd", "2i", 0.0465, 0.0895, 0.2516], ["Gd", "2i", 0.0821, 0.6445, 0.9166], ["Gd", "2i", 0.2141, 0.3137, 0.4156], ["Gd", "2i", 0.2948, 0.9708, 0.5803], ["Gd", "2i", 0.3006, 0.9228, 0.0728], ["Gd", "2i", 0.3913, 0.6406, 0.2485], ["Ge", "2i", 0.1109, 0.4156, 0.7481], ["Ge", "2i", 0.1783, 0.1571, 0.9006], ["Ge", "2i", 0.1873, 0.8298, 0.4258], ["Ge", "2i", 0.2757, 0.4931, 0.6014], ["Ge", "2i", 0.4334, 0.4267, 0.0771], ["Ge", "2i", 0.4846, 0.841, 0.7661], ["O", "2i", 0.0096, 0.3006, 0.9552], ["O", "2i", 0.0291, 0.9748, 0.8762], ["O", "2i", 0.031, 0.6133, 0.7994], ["O", "2i", 0.0411, 0.9964, 0.3744], ["O", "2i", 0.0565, 0.5782, 0.6543], ["O", "2i", 0.0684, 0.7539, 0.2478], ["O", "2i", 0.0916, 0.7643, 0.5169], ["O", "2i", 0.2495, 0.3096, 0.5444], ["O", "2i", 0.2548, 0.2553, 0.0836], ["O", "2i", 0.2684, 0.3056, 0.8231], ["O", "2i", 0.2815, 0.6354, 0.3777], ["O", "2i", 0.2963, 0.9207, 0.713], ["O", "2i", 0.3284, 0.297, 0.2839], ["O", "2i", 0.335, 0.3679, 0.6882], ["O", "2i", 0.3496, 0.5903, 0.986], ["O", "2i", 0.3605, 0.0408, 0.9494], ["O", "2i", 0.3629, 0.6278, 0.1277], ["O", "2i", 0.3645, 0.9962, 0.4438], ["O", "2i", 0.3743, 0.972, 0.2076], ["O", "2i", 0.4057, 0.6919, 0.8467], ["O", "2i", 0.4439, 0.6714, 0.5791]]}}, "ground_state": {"method": "r²SCAN", "program": "dft", "energy_above_hull_meV_per_atom": 8, "magnetic_order": "ferrimagnetic", "kind_of_order_is_decided_in_this_method": false}, "notes_on_the_results": {"notes": ["The polarisation is given as this route's and not as the crystal's, since only long routes were found, and those can differ widely in the charge that they carry.", "The shifts of the crystal's sites run from the reference to the crystal, and are measured from the mean of the O atoms. The largest shift in any direction is 1.65 Å, of Ge.", "The path has a hump, 42% of the way from the crystal to the reference. It may be far smaller or absent on a better path, and another route could be easier. Without the hump, the barrier would be the reference's own height.", "The path has a gap at every point that was calculated.", "The search found only far references, which take a large shear, or a shift of over 1.2 Å for some atom or 0.56 Å as a root mean square. A real crystal may well not switch by so long a route.", "The remaining notes are on the crystal's structure and ground state.", "The crystal lies 8 meV per atom above another structure of this formula, one from OQMD in space group P4_12_12.", "The magnetic order is undecided, since the lowest states are too close to rank with confidence. Its opposed Gd moments are equal, as in an antiferromagnet, and it counts as ferrimagnetic only because no symmetry relates their sites."]}, "run_times": {"this_property": ["r²SCAN relaxation (66 atoms, 12 k-points, spin-polarised, 12 steps): 2.9 min on 16 vCPUs (AMD EPYC).", "r²SCAN single point (66 atoms, 48 k-points, spin-polarised): 3.6 min on 16 vCPUs (AMD EPYC).", "r²SCAN single point with band energies, 2 runs (66 atoms, 48 k-points, spin-polarised): 4.2 min (bands at 29 k-points) and 4.9 min (bands at 58 k-points) on 16 vCPUs (AMD EPYC).", "r²SCAN single point with Berry-phase polarisation, 11 runs (66 atoms, 32 k-points, spin-polarised): 21 to 28 min each on 16 vCPUs (AMD EPYC), summing to 4.1 h.", "r²SCAN single point with Berry-phase polarisation, with its SCF unconverged (66 atoms, 32 k-points, spin-polarised): 29 min on 16 vCPUs (AMD EPYC).", "Together these used 78 vCPU-hours."]}}